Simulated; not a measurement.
{"film": "amorphous In–Ga oxide (In:Ga = 1:2)", "defect": "one added H", "method": "Plane-wave PAW DFT in VASP 6.6.1, with the potentials In_d, Ga_d_GW, Zn, O and H, at 450 eV, in a periodic amorphous cell of about 72 metal atoms, made self-consistent at the one k-point (¼, ¼, ¼). Each run begins with a rough one in PBEsol, which in a charged cell gives a BRMIX warning, as it starts from neutral atoms. Every run is a single point at a structure that r²SCAN relaxed in our DFT code, in a cell that a learned potential had quenched. A defect's structure is a minimum from a search about one site. It needn't be the lowest there, nor its charge the stable one. The cell has one defect for about 100 O, and a uniform background cancels any charge. Its O are matched to the perfect film's by the least movement, which also names any vacant site, and a distance from the defect is from the nearest of that site and its H. r²SCAN and LAK are meta-GGAs, and HSE06 is a screened hybrid. A shift is a core electron's binding energy, as XPS sees it, less its element's mean in the perfect cell. An initial-state shift has no hole, and is that of the depth of r²SCAN's 1s level, for the metals too. A shift with the hole comes from the cost in total energy of taking an electron from one atom's O 1s, In 3d, Ga 2p or Zn 2p shell and out of the cell, while the valence electrons relax, without spin, and the atoms and the other core electrons are held. That cost less the 1s level's depth is set against its mean over eight O, or two atoms of that metal, drawn at random from the perfect cell, and the difference is added to the initial-state shift. A defect's cell is aligned with the perfect one on the levels of the half of the atoms that lie furthest from the defect. The atoms described are any hydroxyl's O, the nearest metal to any H on metal and, where electrons are trapped, the nearby metal or pair of metals whose spheres gain most s electrons in r²SCAN. Beside an H, those must also match the metals that hold the electrons in our DFT code. If that leaves no O or no metal, the most changed one is added, which is that within 4 Å whose 1s level the defect moves most, up or down. In, Ga and Zn count as bonded to O within 2.65, 2.35 and 2.5 Å, and to H within 2.45, 2.2 and 2.25, and H to O within 1.3.", "film's_making": "The film is modelled by 8 cubic, periodic and stoichiometric cells of 180 atoms, with no surface and no hydrogen of their own. A learned potential cooled each from a melt, at 10 K/ps from 1,900 to 700 K, at no pressure. r²SCAN relaxed the cells to zero pressure, though a cube keeps a shear stress of about 1 GPa, and aged them: it put a vacancy (neutral, and +2) or a proton at each O, or a hydride beside each metal atom, relaxed, undid that and relaxed again, and kept any form that was over 0.04 eV lower with no O–O or metal–metal bond. A wider search can still find lower ones. A sputtered or ALD film isn't made so, and its structure may differ.", "known_errors": "An initial-state shift can have the wrong sign beside a defect: in our first 450 or so defects, r²SCAN's hole added 0.4 to 1.0 eV at a hydroxyl, and took 0.3 to 1.0 eV from a metal with trapped electrons, 0.2 ± 0.1 from a hydride's metal and 0.1 ± 0.2 from an O beside a vacancy. Beside a charged defect that was alone, with no free carriers, the shifts would be roughly 0.2 eV higher for each positive charge and lower for each negative one, which can be 100% of them, and that isn't added. The few drawn atoms leave the zero of the shifts with a hole unsure by about 0.04 eV, or 8% of a shift of 0.5 eV. In five defects' cells, a cutoff of 600 eV or four k-points moved r²SCAN's shifts by at most 0.01 eV, or 2% of their mean size. Between gases, such shifts were within about 5% of those of PySCF with all electrons, though each metal had only two or three gases. No larger cell was tried, and no second code has repeated a film.", "lab_check": "Against hydroxyls' measured O 1s shifts in eight crystalline hydroxides and oxyhydroxides, r²SCAN's were 14% (0.16 eV) off on average, mostly too small, which passes our bar of 25%. LAK's and HSE06's were 12% off. In amorphous InGaZnO₄, ZnGa₂O₄ and ZnAl₂O₄, seven separations of O 1s from a metal's line, less the same in that metal's own oxide, were 92% (0.23 eV) off in r²SCAN, which misses that bar, though the sources themselves scatter by 0.1 to 0.3 eV. The shifts of metal–metal bonds in GaSe and InSe had the right sign and were 33% too small, but are too few for a test. No shift at a vacancy or a hydride was checked.", "series": "XPS shifts: added H atoms in amorphous In–Ga oxide (In:Ga = 1:2)", "cell": {"name": "cell 6, site 160", "atoms_with_no_defect": "In24 Ga48 O108", "side_Å": 13.07, "film's_density_g/cm³": 5.82}, "charge": "−1", "hydrogen_is": "a hydroxyl", "atoms_within_4_Å_of_the_defect_or_described_below,_by_their_numbers_in_this_cell,_xyz_in_Å": "H 180: 0.00 0.00 0.00; O 164: 0.56 0.15 0.78; O 171: -1.31 -0.60 -1.32; Ga 47: 2.25 0.87 0.69; O 136: -2.07 -0.35 1.54; In 21: -0.58 0.86 2.51; Ga 42: -2.77 0.18 -0.18; O 104: 0.61 -2.74 -1.08; Ga 48: -1.21 -2.44 -1.34; In 2: -0.39 0.55 -2.98; O 93: -2.29 1.87 -0.80; O 141: 0.69 2.19 -2.08; O 160: 2.98 0.48 -0.99; O 77: -0.84 2.74 1.40; In 23: 2.24 -1.61 -2.04; O 132: 1.61 -0.07 -3.29; O 74: 2.32 2.71 0.89; O 127: 3.09 -0.05 2.02; Ga 65: 1.69 -3.26 0.42; O 79: -2.13 -3.03 0.22; O 179: 1.33 -2.70 2.18; O 110: 3.07 -2.25 -0.21; O 101: 0.74 -0.48 3.72; Ga 64: 2.52 1.79 -2.29; Ga 44: -2.93 -1.96 1.57; Ga 45: -1.54 3.64 -0.02", "about_this_form": ["A wider search in r²SCAN has since found a lower form at this site and charge.", "Its H is bonded as at charge +1, and metals nearby trap the two further electrons. Except in Ga-rich films with no In, such forms nearly always lie over their site's form at +1 in HSE06, even with the Fermi level at the conduction edge."], "atoms": [{"line": "O 1s of atom 164", "is": "a hydroxyl's O", "neighbours_(and_how_many_O_each_metal_has)": "Ga at 1.83 Å (4 O), In at 2.19 Å (6 O); H at 0.974 Å", "from_the_defect_Å": 0.97, "in_the_perfect_film": "Ga at 1.80 Å (4 O), Ga at 1.84 Å (4 O), In at 2.21 Å (6 O)", "moved_from_there_Å": 0.27, "initial-state_shift_in_r²SCAN_eV": 0.35, "of_which_the_change_from_the_perfect_film_eV": 0.57, "shift_with_the_hole_eV": {"r²SCAN": 1.04, "LAK": 1.16, "HSE06": 1.02}}, {"line": "Ga 2p of atom 42", "is": "a metal with a share of the trapped electrons", "neighbours": "O at 1.86, 1.93 and 2.01 Å; nearest metal Ga at 2.59 Å", "from_the_defect_Å": 2.78, "in_the_perfect_film": "O at 1.82, 1.84, 1.85 and 1.87 Å; nearest metal In at 2.85 Å", "moved_from_there_Å": 1.53, "s_electrons_gained_in_r²SCAN": 0.15, "initial-state_shift_in_r²SCAN_eV": -0.21, "of_which_the_change_from_the_perfect_film_eV": -0.12, "shift_with_the_hole_eV": {"r²SCAN": -0.77, "LAK": -0.81, "HSE06": -0.83}}], "other_atoms_within_4_Å": {"columns": "the atom (and its neighbours), its distance from the defect in Å, its initial-state shift in r²SCAN, and the change in that from the perfect film, in eV", "rows": ["O 171 (InGa2) 1.95 0.13 -0.29", "Ga 47 (4 O) 2.51 -0.16 0.04", "O 136 (InGa2) 2.60 0.04 -0.05", "In 21 (6 O) 2.71 -0.41 -0.06", "O 104 (InGa2) 3.00 0.16 -0.06", "Ga 48 (4 O) 3.03 0.43 -0.07", "In 2 (6 O) 3.06 -0.25 0.14", "O 93 (Ga3) 3.06 -0.24 -0.16", "O 141 (InGa2) 3.10 -0.01 -0.08", "O 160 (InGa3) 3.17 0.42 -0.23", "O 77 (InGa2) 3.19 -0.70 0.00", "In 23 (6 O) 3.43 0.05 -0.04", "O 132 (In2Ga2, was In2Ga) 3.67 -0.18 -0.04", "O 74 (Ga3) 3.68 -0.20 -0.02", "O 127 (InGa2) 3.69 -0.32 -0.08", "Ga 65 (4 O) 3.70 -0.07 0.02", "O 79 (Ga3) 3.71 0.84 -0.12", "O 179 (InGa2) 3.72 -0.08 -0.03", "O 110 (In2Ga) 3.81 -0.64 -0.03", "O 101 (InGa2) 3.82 -0.30 -0.08", "Ga 64 (5 O, was 4 O) 3.85 0.21 -0.07", "Ga 44 (4 O) 3.86 0.46 -0.10", "Ga 45 (5 O) 3.96 -0.20 0.01"]}, "initial-state_shifts_in_r²SCAN_of_the_cell's_107_O_other_than_a_hydroxyl's": {"mean_change_from_the_perfect_film_of_the_14_within_4_Å_eV": -0.09, "greatest_eV": {"here": 0.84, "at_the_same_sites_in_the_perfect_film": 0.97}, "number_over_+0.8_eV": {"here": 1, "at_the_same_sites_in_the_perfect_film": 2}}, "rough_addition_to_the_shifts_beside_the_defect_if_it_were_alone,_with_no_background_or_free_carriers,_as_a_point_charge_in_the_film's_calculated_static_permittivity_eV": -0.2, "mean_seconds_for_one_hole_on_16_vCPUs,_with_the_last_two_starting_from_r²SCAN's_orbitals": {"the start in PBEsol": 271, "r²SCAN": 474, "LAK": 588, "HSE06": 3305}, "run_times": ["r²SCAN ground state, with core levels and field gradients, in VASP, 2 runs (180 to 181 atoms): 534 to 742 s each on 16 vCPUs (Intel Xeon).", "single points with a core hole in r²SCAN, then LAK, then HSE06, in VASP, 2 runs (181 atoms): 3,914 to 5,365 s each on 16 vCPUs (AMD EPYC).", "LAK ground state, with core levels and field gradients, in VASP (181 atoms): 608 s on 16 vCPUs (Intel Xeon).", "HSE06 ground state, with core levels and field gradients, in VASP (181 atoms): 3,500 s on 16 vCPUs (AMD EPYC)."]}